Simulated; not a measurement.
{"formula": "GaAl3N4", "space_group": "P-43m", "property": "surface energy and band edges", "of": {"face": "(1 1 0)", "terminations": ["GaAlN2, with Al2N2 at 1.56 Å beneath it as cut", "Al2N2, with GaAlN2 at 1.56 Å beneath it as cut"]}, "method": {"name": "r²SCAN on a slab, with HSE06 for the band edges that are marked so", "program": "dft", "known_error": "In our tests on ten faces, ionisation energies were on average 0.4 eV off in HSE06 and 0.8 in r²SCAN, and up to 1.1 and 1.7 too low (MgO), and seven faces' affinities 0.3 and 0.4 eV off on average, and up to 0.9 and 1.2; the surface energy is untested."}, "notes": ["The band edges are the crystal's own, and leave out the face's states in the gap, which either side may hold.", "The cut breaks 11.0 Al–N (1.89 Å) and 3.7 Ga–N (1.95 Å) bonds per nm², for the two new faces together.", "The slab's two sides differ, so its energy and stress are their means, and any pair of numbers is in the order of the terminations.", "The slab is bare and stoichiometric. A learned potential (PET-OMat) chose its cut and starting positions, from which r²SCAN relaxed it, with its middle held. A reconstruction may have been missed.", "The remaining notes are on the crystal's structure and ground state.", "The gap in r²SCAN is typically 20 to 30% too narrow, by our tests."], "caution": "The crystal's structure or ground state is in some doubt; see the notes after the results.", "structure": {"cell": {"a": 4.401}, "sites": [["Ga", "1a", 0, 0, 0], ["Al", "3c", 0, 0.5, 0.5], ["N", "4e", 0.2555, 0.2555, 0.2555]], "relaxed_in": "r²SCAN", "starting_structure": "a calculated one from the Open Quantum Materials Database", "slab": {"atoms": 48, "thickness_A": 18.7, "surface_cell": {"a": 4.4, "b": 6.22, "gamma": 90.0}}}, "values": {"mean_surface_energy_J_per_m2": 2.4, "ionisation_energy_eV": [6.4, 6.28], "electron_affinity_eV": [2.39, 2.27], "ionisation_energy_hse06_eV": [6.86, 6.79], "electron_affinity_hse06_eV": [2.23, 2.16], "filled_surface_states_above_valence_top_eV": 0.55, "empty_surface_states_below_conduction_bottom_eV": 0.57, "mean_tensile_surface_stress_averaged_over_directions_N_per_m": -0.9, "outer_atoms_move_out_from_slab_middle_A": [{"N": -0.02, "Ga": -0.19, "Al": -0.2}, {"N": 0.0, "Al": -0.2}]}, "ground_state": {"method": "r²SCAN", "program": "dft", "energy_above_hull_meV_per_atom": 20, "magnetic_order": "none"}, "notes_on_the_results": {"notes": ["The remaining notes are on the crystal's structure and ground state.", "Another structure of this formula, one from Alexandria in space group Pmn2_1, lies 18 meV per atom below the crystal."]}, "run_times": {"this_property": ["The learned potential PET-OMat, first guess at the structure, which DFT may not use (8 atoms): 12 s on 4 vCPUs (AMD EPYC).", "The learned potential PET-OMat, screening and relaxations of candidate slabs, 4 runs (at most 128 atoms): from 37 s (1 face) to 3.0 min (9 faces) on 16 vCPUs (Intel Xeon), summing to 7.7 min.", "r²SCAN single point, 15 runs (cell with vacuum): from 13 s (48 atoms, 6 k-points) to 3.3 min (88 atoms, 81 k-points) on 16 vCPUs (AMD EPYC), summing to 17 min.", "r²SCAN single point, 9 runs: from 5 s (8 atoms, 160 k-points) to 71 s (8 atoms, 3,645 k-points) on 4 vCPUs (AMD EPYC), summing to 4.0 min.", "r²SCAN relaxation in a fixed cell, 4 runs (cell with vacuum): from 13 s (32 atoms, 12 k-points, 5 steps) to 29 s (48 atoms, 8 k-points, 5 steps) on 16 vCPUs (AMD EPYC), summing to 91 s.", "r²SCAN single point with band energies, 2 runs (bands at 26 k-points, cell with vacuum): 41 s (48 atoms, 20 k-points) and 64 s (72 atoms, 15 k-points) on 16 vCPUs (AMD EPYC).", "r²SCAN single point with band energies, 2 runs (8 atoms, bands at 1 k-point): 4 s (54 k-points) and 5 s (5×5×5 k-mesh) on 4 vCPUs (AMD EPYC).", "HSE06 single point with band energies (8 atoms, 54 k-points, bands at 1 k-point): 7 s on 16 vCPUs (AMD EPYC).", "HSE06 single point, 2 runs (6 k-points, cell with vacuum): 82 s (32 atoms) and 6.8 min (48 atoms) on 16 vCPUs (AMD EPYC).", "Together these used 9.9 vCPU-hours.", "These runs were for 6 cuts of its faces together."]}}